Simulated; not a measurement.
{"property": "how strain changes a hop's barrier", "host": "zinc-blende InP", "formula": "InP", "defect": "an interstitial Cl", "symbol": "Cl_i", "method": "Plane-wave PAW DFT, in a supercell of 256 sites with one k-point away from Γ, Gaussian smearing of 0.01 eV and no symmetry, at 0 K and without vibrations, dispersion or spin–orbit coupling. The starts are the lowest form and the highest saddle of the lowest path for long-range travel that a search with elastic bands had found in r²SCAN, without strain and with an older build. r²SCAN relaxed the atoms to 0.005 eV/Å without strain, and to 0.01 at each strain of the series. The saddle, to twice those forces, came from a minimum-mode search that tested its curvature and order once but not its ends, and was mostly followed by relaxations across that mode and our own Newton steps along it. HSE06 and PBEsol each moved the atoms again, without strain. Each method has its own lattice and elastic constants, and its cutoff's middle is 450 eV in r²SCAN, 390 eV in HSE06 and 390 eV in PBEsol. Each relaxed cell was searched for lower electronic states. A strained one starts from the unstrained structure and magnetic order, so another form may come lower under strain. Dipoles come from the stress less the perfect supercell's, averaged over the defect's own symmetry. Charged formation energies have Kumagai and Oba's correction, with r²SCAN's static permittivity and its slope in the strain. Their dipoles take the band edge's own slope, in place of the program's estimated offset. A barrier is a plain difference of energies.", "known_error": "This kind missed its check against measurements. The main methods missed five measured migration volumes, all small, by 93% of their mean size on average. Only one was in a host with a gap, germanium, where r²SCAN has the right sign but over twice the size. No saddle's anisotropy was checked. A migration volume can depend on the supercell's size, mostly in oxides and Ge. In r²SCAN a larger supercell changed 13 of 77 migration volumes by over 10% and 0.5 Å³, with a median of 19% among those. Ten of them were among the 32 in oxides, and two among the five in Ge.", "definitions": "Strain and stress are positive in tension. The conventional cell's a lies along x and its b in the plane of x and y, and tensors are listed as xx, yy, zz, yz, xz and xy. The elastic dipole is minus the formation energy's slope in the strain, with the atoms' chemical potentials fixed. The relaxation volume is that energy's slope in the pressure, where 1 Å³ is 6.24 meV/GPa. It's the crystal's change of volume at a fixed number of sites. An atom's listed neighbours are only its nearest, and may leave out bonds that are over about a tenth longer. A charged defect's values depend on where its electrons go, and have the Fermi level tied to the valence band's top unless they name the conduction band. Where a strain splits either edge, dipoles and slopes take its mean. The barrier is the saddle's energy over the lowest form's, which needn't lie beside it, and leaves out the defect's formation. The migration dipole is the saddle's less the mean over the lowest form's orientations, and a positive migration volume means that pressure raises the barrier. Under biaxial strain the crystal is a film on the named plane with a free face, and under uniaxial stress a bar along the named direction with free sides, both by linear elasticity. Slopes are for the printed orientation under each equivalent plane or direction. The series takes at each sign the one that lowers the energy most, as if the defect could turn, and does so for the form and the saddle separately, so it gives the easiest copy of this hop, which needn't be enough for long-range travel. The barrier's slopes hold only while a strain splits the lowest form's orientations by less than kT.", "notes": ["This charge needn't be the stable one at a given Fermi level."], "host_crystal": {"space_group": "F-43m", "a_b_c_Å": {"r²SCAN": [5.907, 5.907, 5.907], "HSE06": [5.902, 5.902, 5.902], "PBEsol": [5.878, 5.878, 5.878]}, "volume_per_atom_Å3": {"r²SCAN": 25.76, "HSE06": 25.7, "PBEsol": 25.39}, "bulk_modulus_GPa": {"r²SCAN": 68, "HSE06": 69, "PBEsol": 67}, "elastic_constants_in_r²SCAN_GPa": {"C11": 98, "C12": 53, "C44": 46}, "band_gap_eV": {"r²SCAN": 1.03, "HSE06": 1.36, "PBEsol": 0.57}, "gap_under_pressure_meV_per_GPa": {"r²SCAN": 85.5, "HSE06": 88.5, "PBEsol": 80.2}}, "lowest_form": {"charge": 1, "net_spin_μB": 0, "structure_in_r²SCAN": {"point_group_within_0.04_Å": "m", "in_words": "One Cl lies between the sites, with 1 P at 2.12 Å and 1 In at 2.54 Å. One P has 1 Cl at 2.12 Å and 3 In at 2.58 to 2.61 Å, and lies 0.83 Å from a site of P, which in the perfect crystal has 4 neighbours at a mean 2.56 Å. The host's other largest moves are In by 0.90 Å, In by 0.35 Å and In by 0.35 Å.", "nearest_atoms_Å": ["P 0.74 -0.74 0.20", "Cl -0.74 0.74 -0.20", "In -1.71 1.72 -2.33", "In 1.83 -1.83 -1.86", "In -1.20 -2.00 1.41", "In 2.00 1.20 1.41"]}, "Bader_charges_and_volumes_in_r²SCAN": "Cl -0.64 e and 25.1 Å³; P -0.27 e and 25.3 Å³; the perfect host's In +0.98 e and 21.6 Å³; the perfect host's P -0.98 e and 30.0 Å³", "elastic_dipole_eV": {"r²SCAN": [10.6, 10.6, 12.1, -4.7, 4.7, -3.3], "HSE06": [10.6, 10.6, 12.1, -4.8, 4.8, -3.3], "PBEsol": [9.8, 9.8, 11.3, -4.4, 4.4, -2.7]}, "relaxation_volume_Å3": {"r²SCAN": 26.0, "HSE06": 25.7, "PBEsol": 24.8}, "relaxation_volume_with_the_Fermi_level_at_the_conduction_band_Å3": {"r²SCAN": 39.7, "HSE06": 39.9, "PBEsol": 37.6}}, "saddle": {"charge": 1, "net_spin_μB": 0, "structure_in_r²SCAN": {"point_group_within_0.04_Å": "mm2", "in_words": "One Cl lies between the sites, with 2 P at 2.45 Å and 1 In at 2.46 Å. One In has 2 P at 2.42 Å and 1 Cl at 2.46 Å, and lies 0.95 Å from a site of In, which in the perfect crystal has 4 neighbours at a mean 2.56 Å. The host's other largest moves are P by 0.41 Å, P by 0.41 Å, P by 0.30 Å and P by 0.30 Å.", "nearest_atoms_Å": ["In -1.23 0.00 0.00", "Cl 1.23 0.00 0.00", "P -1.96 1.63 1.63", "P -1.96 -1.63 -1.63", "P 1.41 1.73 -1.73", "P 1.41 -1.73 1.73"]}, "Bader_charges_and_volumes_in_r²SCAN": "Cl -0.47 e and 23.2 Å³; In +1.01 e and 22.9 Å³", "elastic_dipole_eV": {"r²SCAN": [14.5, 11.4, 11.4, -2.3, 0.0, 0.0], "HSE06": [14.6, 11.3, 11.3, -2.2, 0.0, 0.0], "PBEsol": [13.6, 10.8, 10.8, -2.0, 0.0, 0.0]}, "relaxation_volume_Å3": {"r²SCAN": 29.2, "HSE06": 28.7, "PBEsol": 28.1}, "relaxation_volume_with_the_Fermi_level_at_the_conduction_band_Å3": {"r²SCAN": 42.9, "HSE06": 42.9, "PBEsol": 41.0}}, "hop": {"largest_moves_between_its_ends": "In by (0.0, 1.0, -1.0) Å and Cl by (0.0, -0.9, 0.9) Å", "barrier_eV": {"r²SCAN": 1.11, "HSE06": 1.27, "PBEsol": 0.98}, "migration_dipole_eV": {"r²SCAN": [3.4, 0.4, 0.4, -2.3, 0.0, 0.0], "HSE06": [3.5, 0.2, 0.2, -2.2, 0.0, 0.0], "PBEsol": [3.3, 0.4, 0.4, -2.0, 0.0, 0.0]}, "migration_volume_Å3": {"r²SCAN": 3.2, "HSE06": 3.0, "PBEsol": 3.3}, "slopes_of_the_barrier": {"meV_per_%_of_biaxial_strain": {"(0 0 1), (0 1 0)": {"r²SCAN": -34, "HSE06": -34, "PBEsol": -32}, "(1 0 0)": {"r²SCAN": 30, "HSE06": 32, "PBEsol": 28}}, "meV_per_%_of_strain_under_uniaxial_stress": {"[1 1 0], [1 -1 0], [1 0 -1], [1 0 1]": {"r²SCAN": -17, "HSE06": -17, "PBEsol": -16}, "[0 1 1]": {"r²SCAN": 38, "HSE06": 38, "PBEsol": 34}, "[0 1 -1]": {"r²SCAN": -8, "HSE06": -6, "PBEsol": -6}}}, "classical_rates_with_an_assumed_prefactor_of_1e13_per_s": {"at_400_°C": {"log10_of_hops_per_s": {"r²SCAN": 4.7, "HSE06": 3.5, "PBEsol": 5.7}, "factor_at_1_GPa_of_pressure": {"r²SCAN": 0.71, "HSE06": 0.72, "PBEsol": 0.7}, "range_of_the_methods_in_decades": 2.2}}}, "agreement_of_the_methods": "Each of the defect's volumes and slopes has 3 methods. Of the 9 that aren't close to zero, they agree on every sign, and their range is a median 6% of the largest size.", "series_in_r²SCAN": {"hydrostatic_pressure": {"volume_change_%": [-1.5, 0.0, 1.5], "pressure_GPa": [1.06, 0.0, -0.99], "lowest_form": {"mean_distance_from_Cl_to_its_1_nearest_P_Å": [2.12, 2.123, 2.126]}, "saddle": {"mean_distance_from_Cl_to_its_2_nearest_P_Å": [2.436, 2.448, 2.46]}, "barrier_eV": [1.13, 1.109, 1.089]}, "biaxial_strain_on_(0 0 1)_unless_another_is_named": {"strain_%": [-2.0, -1.0, 0.0, 1.0, 2.0], "stress_GPa": [-1.98, -0.96, 0.0, 0.9, 1.75], "volume_change_per_unit_strain": 0.91, "lowest_form": {"plane": ["(0 0 1)", "(0 0 1)", null, "(0 1 0)", "(0 1 0)"], "mean_distance_from_Cl_to_its_1_nearest_P_Å": [2.125, 2.123, 2.123, 2.126, 2.129]}, "saddle": {"plane": ["(1 0 0)", "(1 0 0)", null, "(0 0 1)", "(0 0 1)"], "mean_distance_from_Cl_to_its_2_nearest_P_Å": [2.435, 2.441, 2.448, 2.454, 2.462]}, "barrier_eV": [1.092, 1.1, 1.109, 1.085, 1.061]}, "uniaxial_stress_along_[1 1 0]_unless_another_is_named": {"strain_%": [-1.0, 0.0, 1.0], "stress_GPa": [-0.94, 0.0, 0.91], "volume_change_per_unit_strain": 0.45, "lowest_form": {"direction": ["[1 1 0]", null, "[0 1 -1]"], "mean_distance_from_Cl_to_its_1_nearest_P_Å": [2.123, 2.123, 2.124]}, "saddle": {"direction": ["[0 1 1]", null, "[1 1 0]"], "mean_distance_from_Cl_to_its_2_nearest_P_Å": [2.448, 2.448, 2.451]}, "barrier_eV": [1.115, 1.109, 1.146]}}, "run_times": ["r²SCAN relaxation and search for lower states of the perfect supercell, in the DFT code (256 atoms): 167 s on 32 vCPUs (AMD EPYC).", "r²SCAN relaxation and search for lower states, in the DFT code (257 atoms): 303 s on 32 vCPUs (AMD EPYC).", "r²SCAN relaxations and searches for lower states under strain of the perfect supercell, in the DFT code, 7 runs (256 atoms): 262 to 556 s each on 32 vCPUs (AMD EPYC).", "r²SCAN relaxations and searches for lower states under strain, in the DFT code (257 atoms): 2,840 s on 32 vCPUs (Intel Xeon).", "r²SCAN saddle search and search for lower states, in the DFT code (257 atoms): 1,435 s on 32 vCPUs (AMD EPYC).", "r²SCAN saddle searches and searches for lower states under strain, in the DFT code (257 atoms): 3,276 s on 32 vCPUs (AMD EPYC).", "HSE06 relaxation and search for lower states of the perfect supercell, in the DFT code (256 atoms): 72 s on one H200.", "HSE06 relaxation and search for lower states, in the DFT code (257 atoms): 73 s on one H200.", "HSE06 saddle search and search for lower states, in the DFT code (257 atoms): 71 s on one H200.", "PBEsol relaxation and search for lower states of the perfect supercell, in the DFT code (256 atoms): 129 s on 32 vCPUs (AMD EPYC).", "PBEsol relaxation and search for lower states, in the DFT code (257 atoms): 201 s on 32 vCPUs (AMD EPYC).", "PBEsol saddle search and search for lower states, in the DFT code (257 atoms): 184 s on 32 vCPUs (Intel Xeon)."]}